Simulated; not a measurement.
{"material": "amorphous Si₃₆Ca₃₅Al₂₉ oxide", "nominal_atomic_percent": {"Al": 11.58, "Ca": 13.97, "O": 60.08, "Si": 14.37}, "how_its_cells_were_made": "The learned potential PET-MAD-S 1.6 cooled 6 melts of about 102 atoms (starting temperature 3700 to 4300 K) at 82 to 95 K/ps, with its pressure corrected to DFT's, to 45% of their starting temperature, and then to 300 K in a few ps. VASP, in r²SCAN+rVV10 without spin, then relaxed each glass's atoms and volume at 0 K. Springs kept the hot anions from pairing. So fast a quench leaves more disorder than a real glass has, and the composition may really crystallise or unmix.", "cell": "Number 4 of 6. One cell's values scatter about the glass's.", "atoms_in_the_cell": {"Al": 12, "Ca": 14, "O": 62, "Si": 15}, "structure": {"method": "A learned potential's quench, last relaxed in r²SCAN+rVV10 by our DFT code.", "cubic_cell_side_angstrom": 11.247, "positions_angstrom": {"Al": [[4.39, 7.47, 6.83], [2.35, 3.6, 10.73], [6.45, 0.58, 4.85], [3.93, 2.64, 4.98], [6.46, 8.66, 5.13], [10.31, 0.33, 2.83], [11.05, 7.65, 3.81], [4.26, 10.55, 6.5], [6.2, 7.39, 10.71], [8.0, 3.47, 8.26], [8.79, 5.56, 3.01], [6.0, 10.39, 10.3]], "Ca": [[0.82, 9.59, 7.11], [6.37, 4.13, 0.18], [5.51, 5.5, 4.29], [8.56, 0.94, 10.73], [3.21, 7.33, 1.61], [8.4, 6.37, 6.02], [0.35, 3.4, 4.0], [9.83, 1.17, 6.28], [2.72, 0.17, 3.19], [0.87, 1.23, 9.38], [3.35, 9.16, 9.62], [5.91, 1.84, 2.29], [8.78, 9.02, 8.6], [3.07, 4.45, 7.12]], "O": [[3.96, 6.43, 8.15], [5.09, 4.03, 2.23], [7.92, 7.15, 10.47], [7.41, 0.57, 6.43], [5.59, 10.14, 5.37], [9.09, 11.14, 1.63], [4.65, 4.06, 5.61], [7.81, 8.87, 2.07], [3.27, 4.52, 9.58], [1.63, 4.88, 5.32], [6.89, 11.12, 3.2], [1.42, 7.03, 3.75], [0.8, 3.59, 9.87], [9.67, 10.94, 4.38], [4.41, 11.08, 10.4], [10.31, 2.06, 2.53], [10.89, 8.7, 5.23], [2.93, 2.97, 3.48], [4.8, 1.22, 4.48], [5.6, 7.71, 1.11], [7.77, 3.99, 6.63], [3.08, 7.1, 10.6], [5.37, 5.89, 10.35], [9.67, 3.11, 5.13], [2.64, 10.96, 5.84], [10.91, 8.62, 8.97], [1.53, 10.36, 9.18], [9.81, 4.48, 2.13], [2.58, 4.22, 1.1], [9.77, 6.51, 4.06], [0.76, 9.26, 0.12], [0.66, 0.87, 7.19], [3.93, 0.9, 1.55], [8.21, 8.77, 5.29], [9.72, 3.05, 8.7], [7.21, 2.23, 4.46], [5.38, 2.22, 11.14], [0.6, 11.06, 2.19], [6.06, 7.74, 3.67], [7.75, 4.81, 4.26], [7.18, 10.85, 9.03], [2.74, 1.89, 10.6], [6.06, 7.38, 6.27], [8.84, 6.73, 8.1], [3.48, 6.78, 5.49], [5.07, 0.43, 7.59], [7.65, 4.7, 9.45], [10.37, 11.01, 10.03], [7.11, 2.04, 8.62], [3.78, 9.05, 7.31], [10.01, 5.36, 10.13], [2.41, 9.27, 2.15], [9.75, 10.21, 6.89], [7.51, 6.23, 2.04], [5.67, 8.76, 9.83], [10.97, 8.6, 2.39], [3.34, 5.55, 3.24], [2.74, 2.3, 6.28], [10.05, 2.85, 0.01], [6.87, 10.8, 0.52], [7.9, 2.7, 1.29], [0.9, 1.28, 4.62]], "Si": [[3.49, 4.07, 2.43], [8.62, 6.03, 9.52], [9.57, 9.65, 5.39], [0.19, 9.77, 9.94], [1.71, 1.08, 5.99], [4.11, 1.22, 11.23], [2.38, 6.05, 4.55], [0.86, 9.52, 1.73], [8.08, 3.42, 5.1], [7.65, 10.48, 1.93], [9.45, 3.02, 1.56], [6.64, 0.68, 7.86], [10.45, 3.8, 9.97], [6.77, 7.65, 2.23], [3.88, 6.02, 9.72]]}}, "density": {"method": "The volume that VASP's r²SCAN+rVV10 gave after the learned potential's quench.", "known_error": "It was 4% from the measured density (root mean square) in 45 oxide glasses and dense films.", "g_per_cm3": 2.68}, "thermal_conductivity": {"method": "Calculated by the harmonic theory of Allen and Feldman, in r²SCAN+rVV10 without spin, by our plane-wave PAW DFT code. That relaxed the cell's atoms again at its volume, to 0.003 eV/Å, and found its force constants by perturbation theory, at 500 eV and Γ. They were interpolated to 4×4×4 wavevectors, with the long-ranged forces of the Born charges. A mode's diffusivity sums its couplings to the others by the heat flux, and we gave that sum's delta function a Gaussian's standard deviation of 1.3 meV, which is four spacings of the lower half of the modes. The modes have Bose–Einstein statistics, and the structure is frozen at every temperature. Anharmonicity, the long free paths of sound waves, any electrons' heat and a film's interfaces are left out.", "known_error": "It usually reads low, and it failed its check on films. For about 55 bulk oxide glasses at room temperature, it gave a median 0.8 of the measured value, and 0.65 to 1.1 for eight in ten. About a quarter of those were measured as diffusivities, which we multiplied by our own heat capacities. For 19 oxide and nitride films the median was 0.8 too, but that range was 0.5 to 1.6, and it predicted the changes between one laboratory's films no better than assuming none. In–Zn and In–Ga–Zn oxides read 0.45 to 0.75, and no oxide of Hf or Zr could be checked. Other temperatures are nearly unchecked, and the cold values can be much lower still, as Si₃N₄'s was at 100 K.", "at_300_k_w_per_m_k": 0.937, "along_x_y_and_z_at_300_k_w_per_m_k": [0.834, 0.979, 0.999], "by_temperature_w_per_m_k": {"100 K": 0.494, "150 K": 0.677, "200 K": 0.797, "250 K": 0.878, "300 K": 0.937, "400 K": 1.01, "500 K": 1.06, "600 K": 1.09}}, "dielectric_response": {"method": "Perturbation theory in r²SCAN+rVV10 by our DFT code, on a shifted 2×2×2 mesh, with the ions' part from the harmonic modes at Γ. One soft mode can dominate that part in a cell.", "known_error": "These weren't themselves checked against measurements. In 356 oxide cells both constants were a median 2% above those of a method in VASP, whose static constant erred by about 25% against measured oxides. That one was 1.6 to 1.8 times too high for five of nine films with much La or Zr, and only 0.4 to 0.6 of the four highest measured constants, those of Nb₂O₅, SrTa₂O₆, LaLuO₃ and a bismuth borate.", "electronic_dielectric_constant": 2.55, "static_dielectric_constant": 7.45, "mean_born_charges_e": {"Al": 2.64, "Ca": 2.33, "O": -1.76, "Si": 2.99}}, "run_times": ["r²SCAN+rVV10 relaxation, perturbation theory with a field and Allen–Feldman sums in our DFT code (103 atoms): 470 s on 16 vCPUs (AMD EPYC)."]}